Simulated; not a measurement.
{"formula": "BaZrGe2O7", "space_group": "C2", "property": "spin–orbit splittings at the band edges", "method": {"name": "r²SCAN with spin–orbit coupling", "program": "dft", "known_error": "In our tests on 11 semiconductors with no atom heavier than tellurium, r²SCAN's split-off energies were typically 5% under the measured ones (in Carrier and Wei, arXiv:cond-mat/0403409), while its gaps are usually too narrow, and its spin splittings have had only one test against measurement (Sakano et al., arXiv:1205.3005)."}, "notes": ["The bands, and so the gap, were made self-consistent with spin–orbit coupling, with no atom moved.", "Coordinates of k are in the reciprocal axes of the conventional cell.", "The remaining notes are on the crystal's structure and ground state.", "The gap in r²SCAN is typically 20 to 30% too narrow, by our tests."], "structure": {"cell": {"a": 7.39, "b": 8.972, "c": 4.878, "beta": 98.95}, "sites": [["Ba", "2a", 0, 0, 0], ["Zr", "2a", 0, 0.587, 0], ["Ge", "4c", 0.2139, 0.2656, 0.433], ["O", "2b", 0, 0.1872, 0.5], ["O", "4c", 0.1349, 0.7664, 0.2594], ["O", "4c", 0.1669, 0.4296, 0.2391], ["O", "4c", 0.2057, 0.628, 0.7733]], "relaxed_in": "r²SCAN", "starting_structure": "a calculated one from the Alexandria database"}, "values": {"r²SCAN_gap_without_the_coupling_eV": 4.5, "r²SCAN_gap_with_the_coupling_eV": 4.5, "valence_top_at": "zone-boundary point k = (0, 1, 0.5)", "conduction_bottom_at": "Γ", "valence_spin_splitting_meV": 0, "valence_spin_splitting_coefficient_α_eV_Å": "under 0.05", "conduction_spin_splitting_meV": 0, "conduction_spin_splitting_coefficient_α_eV_Å": "under 0.05"}, "ground_state": {"method": "r²SCAN", "program": "dft", "energy_above_hull_meV_per_atom": 49, "magnetic_order": "none"}, "notes_on_the_results": {"notes": ["Without the coupling, neither edge is a threefold level that lies clear of the other bands, so no split-off energy is given.", "Spins at the valence edge: the band's two branches lie within 1 meV of each other. Near the zone-boundary point k = (0, 1, 0.5) they have no splitting that is linear in k, or one with a coefficient under 0.05 eV Å. The fit gives about 0.014, which is too small to be resolved here.", "Spins at the conduction edge: the band's two branches lie within 1 meV of each other. Near Γ they have no splitting that is linear in k, or one with a coefficient under 0.05 eV Å. The fit gives about 0.012, which is too small to be resolved here."]}, "run_times": {"this_property": ["r²SCAN+SOC single point with band energies (11 atoms, 64 k-points, with a search for the band edges over many further k-points): 29 s on 16 vCPUs (AMD EPYC)."]}}